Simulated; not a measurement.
{"reaction": "SiMeCl3 → SiMeCl2 + Cl", "what": "Loss of Cl from trichloro(methyl)silane as a radical, in the gas", "ligands": {"Me": "methyl"}, "about": "Each species is calculated as one uncharged molecule in vacuum, in its lowest form found, whatever its form in a real solid, liquid or vapour. Molecules are chosen to fill series, and some have never been made.", "series": ["Loss of Cl from MMeCl3 as a radical, in the gas", "Loss of X from SiMeX3 as a radical, in the gas", "Loss of Cl from SiCl3Z as a radical, in the gas", "Loss of Cl from SiClₙMe₄₋ₙ as a radical, in the gas"], "method": {"program": "The DFT code, in Gaussian basis sets, with all electrons and scalar relativity (X2C).", "structures": "Shapes, conformers and spins were searched with the learned potential OrbMol-v2. The lowest few of each spin were then relaxed in PBE0-D3(BJ), which also gave the harmonic vibrations. That used x2c-TZVPPall on C and H, and the energies' basis on other atoms.", "energies": "Single points on those structures, each with a search for lower electronic states, in x2c-TZVPPall (quadruple zeta from K on) with added diffuse functions, and with no counterpoise correction. Open shells are unrestricted, and so is a singlet where that lowers it. Each species has the spin that is lowest in ωB97M-V, which is the main method. ωB97M(2) is a double hybrid.", "CCSD(T)": "On restricted Hartree–Fock orbitals, in x2c-TZVPPall, plus MP2's change on going to x2c-QZVPPall with added diffuse functions. Hf to Hg instead have cc-pwCVTZ-PP and cc-pwCVQZ-PP, with core potentials. The valence is correlated, with any shells just under it, and the rest is frozen. It isn't extrapolated to a complete basis.", "thermal_terms": "An ideal gas at 1 bar, of rigid rotors with PBE0-D3(BJ)'s unscaled harmonic vibrations. The entropy of modes under about 100 cm⁻¹ is damped by Grimme's formula. Only one conformer counts, so entropies and free energies of floppy molecules are rough. All the methods share these terms, and the spin–orbit shift.", "charges_and_bond_orders": "Intrinsic charges and spin populations come from the DFT code's own form of intrinsic atomic orbitals, and bond orders are Wiberg–Mayer indices in similar orbitals.", "spin_orbit_coupling": "Only degenerate radicals' first-order lowering is counted, from their PBE0 orbitals, or for a free atom from the DFT code's built-in PBE atom."}, "check_against_measurements": "On 36 measured main-group bond enthalpies (nearly all to H, halogens or alkyls, and none of them to Ga or In), ωB97M-V is off by a mean of 10 kJ/mol (3.1%), and passes the marks that were set beforehand. Its changes between like molecules are 18% off, and 40 of the 40 clear ones have the right sign. The other methods' mean errors are PBE0-D3(BJ) 4.7% on 39, r²SCAN-D4 5.4% on 39, ωB97M(2) 3.3%, CCSD(T) 3.3% on 38. Cases that the two ωB97M functionals were probably fitted to don't count for those.", "check_of_the_search": "Of 139 random reactions that were searched again, with 2.5 times the effort and other random starts, 0 of 263 species and 2 of 32 saddles came out over 4 kJ/mol lower. The largest fall in a barrier was 41 kJ/mol (13%). The reaction enthalpies moved by a mean of 0.1 kJ/mol (0.04%). That leaves out 1 whose repeat hadn't ended.", "products_less_reactants": {"enthalpy_at_298_K_kJ_per_mol": {"ωB97M-V": 475.6, "PBE0-D3(BJ)": 456.6, "r²SCAN-D4": 455.7, "ωB97M(2)": 470.9, "CCSD(T)": 464.1}, "agreement": "The 5 values agree on its sign. They span 20 kJ/mol, or 4% of ωB97M-V's.", "its_parts_kJ_per_mol": {"ωB97M-V electronic energy": 483.1, "spin–orbit shift": -3.7, "PBE0-D3(BJ) zero-point energy": -6.7, "heating to 298 K": 2.9}, "PBE0-D3(BJ)_entropy_at_298_K_J_per_mol_K": 150, "ωB97M-V_Gibbs_energy_at_1_bar_kJ_per_mol": {"298 K": 431, "500 K": 400, "700 K": 370}, "D3(BJ)_dispersion's_part_of_PBE0's_value_kJ_per_mol": 7.0}, "the_broken_bond_in_PBE0-D3(BJ)": {"ligand": "Cl", "distances_Å": {"Si–Cl": 2.04}, "bond_order": 0.89, "relaxed_force_constant_N_per_m": 287, "ligand's_intrinsic_charge_e": -0.31, "ligand's_Bader_charge_e": -0.76, "electronic_energy_to_part_the_unrelaxed_fragments_kJ_per_mol": 464, "their_relaxation_afterwards_kJ_per_mol": {"the rest": -1, "the ligand": 0}}, "ceilings_on_the_rate": {"method": "A rough ceiling, as no path was searched: the equilibrium constant, times the rate at which the two products would rejoin if every collision of hard spheres 5 Å across did so, and at most kT/h. A barrier to rejoining, a change of spin or the need to line up makes the real rate lower, perhaps by powers of ten. It's the forward rate alone, in the high-pressure limit, so a small molecule at a reactor's pressure can be far slower, and a surface far faster. The rates aren't checked against measurements, and an error of 10 kJ/mol changes one 8-fold at 300 °C. The methods share their entropies, whose error can be tenfold too, and isn't in the spread.", "200 °C": {"log10_of_the_rate_per_s": {"ωB97M-V": -34.8, "PBE0-D3(BJ)": -32.7, "r²SCAN-D4": -32.6, "ωB97M(2)": -34.2, "CCSD(T)": -33.5}, "spread_across_methods_in_powers_of_ten": 2.2, "in_ωB97M-V": {"set_by": "the products' parting", "ΔH_kJ_per_mol": 476, "log10_of_the_prefactor_of_exp(−ΔH/RT)_per_s": 17.8}}, "300 °C": {"log10_of_the_rate_per_s": {"ωB97M-V": -25.6, "PBE0-D3(BJ)": -23.9, "r²SCAN-D4": -23.8, "ωB97M(2)": -25.2, "CCSD(T)": -24.6}, "spread_across_methods_in_powers_of_ten": 1.8, "in_ωB97M-V": {"set_by": "the products' parting", "ΔH_kJ_per_mol": 476, "log10_of_the_prefactor_of_exp(−ΔH/RT)_per_s": 17.7}}, "400 °C": {"log10_of_the_rate_per_s": {"ωB97M-V": -19.2, "PBE0-D3(BJ)": -17.7, "r²SCAN-D4": -17.7, "ωB97M(2)": -18.9, "CCSD(T)": -18.3}, "spread_across_methods_in_powers_of_ten": 1.5, "in_ωB97M-V": {"set_by": "the products' parting", "ΔH_kJ_per_mol": 476, "log10_of_the_prefactor_of_exp(−ΔH/RT)_per_s": 17.7}}}, "species": [{"species": "SiMeCl3", "name": "trichloro(methyl)silane", "formula": "CH3Cl3Si", "spin": "singlet", "starts_relaxed": {"by the learned potential": 16, "by DFT, until clearly higher": 3}, "in_PBE0-D3(BJ)": {"bonds_to_the_centre": [{"ligand": "Me", "count": 1, "distances_Å": {"Si–C": 1.84}, "bond_order": 0.88, "relaxed_force_constant_N_per_m": 314, "ligand's_intrinsic_charge_e": -0.24}, {"ligand": "Cl", "count": 3, "distances_Å": {"Si–Cl": 2.04}, "bond_order": 0.89, "relaxed_force_constant_N_per_m": 287, "ligand's_intrinsic_charge_e": -0.31}], "angles_degrees": {"C–Si–Cl": [111], "Cl–Si–Cl": [108]}, "centre's_charge_e": {"intrinsic": 1.17, "Bader": 2.91}, "dipole_moment_D": 1.97, "highest_filled_level_eV": -9.18, "orbital_gap_eV": 8.76, "zero_point_energy_kJ_per_mol": 111.7, "entropy_at_298_K_J_per_mol_K": 350, "strongest_harmonic_infrared_bands_[cm⁻¹,km/mol]": [[449, 18], [580, 272], [764, 64], [813, 152], [1283, 27]], "atoms_Å": "Si 0.000 0.000 0.000; C 0.174 -1.254 -1.335; H 0.106 -2.258 -0.913; H -0.620 -1.124 -2.072; H 1.140 -1.140 -1.828; Cl 0.123 1.887 -0.764; Cl 1.474 -0.222 1.393; Cl -1.800 -0.192 0.939"}}, {"species": "SiMeCl2", "name": "dichloro(methyl)silicon", "formula": "CH3Cl2Si", "spin": "doublet", "⟨S²⟩_in_ωB97M-V": 0.751, "starts_relaxed": {"by the learned potential": 24, "by DFT, until clearly higher": 3}, "in_PBE0-D3(BJ)": {"bonds_to_the_centre": [{"ligand": "Me", "count": 1, "distances_Å": {"Si–C": 1.863}, "bond_order": 0.92, "relaxed_force_constant_N_per_m": 276, "ligand's_intrinsic_charge_e": -0.24}, {"ligand": "Cl", "count": 2, "distances_Å": {"Si–Cl": 2.059}, "bond_order": 0.95, "relaxed_force_constant_N_per_m": 264, "ligand's_intrinsic_charge_e": -0.31}], "angles_degrees": {"C–Si–Cl": [109], "Cl–Si–Cl": [109]}, "centre's_charge_e": {"intrinsic": 0.85, "Bader": 2.14}, "centre's_intrinsic_spin_population": 0.77, "dipole_moment_D": 2.04, "highest_filled_level_eV": -6.43, "orbital_gap_eV": 3.65, "zero_point_energy_kJ_per_mol": 105.0, "entropy_at_298_K_J_per_mol_K": 335, "strongest_harmonic_infrared_bands_[cm⁻¹,km/mol]": [[481, 36], [556, 139], [715, 53], [778, 19], [802, 53]], "atoms_Å": "Si 0.000 0.000 0.000; C -1.031 0.571 1.443; H -1.492 -0.286 1.935; H -1.811 1.252 1.099; H -0.390 1.093 2.157; Cl 0.882 1.633 -0.891; Cl 1.478 -1.261 0.681"}}, {"species": "Cl", "name": "chlorine atom", "formula": "Cl", "smiles": "[Cl]", "spin": "doublet", "⟨S²⟩_in_ωB97M-V": 0.752}], "run_times": ["search over shapes, conformers and spins, with the learned potential OrbMol-v2, 2 runs (7 to 8 atoms): 20 to 31 s each on 4 vCPUs (AMD EPYC).", "PBE0-D3(BJ) relaxations and vibrations, in the DFT code, 3 runs (1 to 8 atoms): 5 to 171 s each on 4 vCPUs (AMD EPYC, Intel Xeon).", "single points in four functionals, with PBE0's charges and bond orders, in the DFT code, 3 runs (1 to 8 atoms): 7 to 41 s each on 4 vCPUs (AMD EPYC, Intel Xeon).", "CCSD(T) in a triple-zeta basis, and MP2 in a quadruple-zeta one, in the DFT code, 2 runs (7 to 8 atoms): 34 to 56 s each on 8 vCPUs (AMD EPYC).", "CCSD(T) in a triple-zeta basis, and MP2 in a quadruple-zeta one, in the DFT code (1 atoms): 4 s on 4 vCPUs (AMD EPYC).", "PBE0-D3(BJ) single points of the two unrelaxed fragments, in the DFT code (7 atoms): 5 s on 4 vCPUs (AMD EPYC)."]}